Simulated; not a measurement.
{"formula": "La3Au9Ga2", "space_group": "Immm", "property": "plasma frequency and Fermi velocity", "method": {"name": "r²SCAN", "program": "The DFT code and BoltzTraP2 26.3.1", "known_error": "In our tests on 28 metals, its plasma frequencies missed the measured ones by 13% in the median and were mostly too high, most of all in the magnets Fe and FeSn, at 1.7 and 2.6 times the measured."}, "notes": ["BoltzTraP2 interpolated the bands from 818 irreducible k-points. The sums over the Fermi surface are at 300 K, without spin–orbit coupling. The plasma frequency is Drude's, unscreened. All electrons are taken to have one mean free path λ, which isn't calculated. Correlations that make electrons heavier are left out."], "values": {"plasma_frequency_eV": 3.58, "rms_fermi_velocity_1e5_m_per_s": 4.46, "resistivity_times_mean_free_path_1e-16_ohm_m2": 18.8, "lowest_plasma_frequency_eV": 2.82, "highest_plasma_frequency_eV": 4.28, "resistivity_times_mean_free_path_along_best_axis_1e-16_ohm_m2": 14.1, "resistivity_times_mean_free_path_along_worst_axis_1e-16_ohm_m2": 28.5}, "structure": {"cell": {"a": 4.55, "b": 10.205, "c": 13.01}, "sites": [["La", "2a", 0, 0, 0], ["La", "4i", 0, 0, 0.305], ["Au", "2d", 0.5, 0, 0.5], ["Au", "8l", 0, 0.2833, 0.1269], ["Au", "8l", 0, 0.3665, 0.3394], ["Ga", "4h", 0, 0.2079, 0.5]], "relaxed_in": "r²SCAN", "starting_structure": "a calculated one from the Alexandria database"}, "ground_state": {"method": "r²SCAN", "program": "dft", "energy_above_hull_meV_per_atom": 74, "magnetic_order": "none"}, "notes_on_the_results": {"notes": ["The plasma frequency is 4.28 eV along a, 3.49 along b and 2.82 along c, with a root mean square of 3.58. On their own k-mesh, these sums have 0.53 states per eV and atom at the Fermi level.", "The resistivity times λ is 14.1 × 10⁻¹⁶ Ω m² along a, 18.5 along b and 28.5 along c, with a harmonic mean of 18.8."]}, "run_times": {"this_property": ["r²SCAN single point with band energies, 8 runs (14 atoms, 135 k-points): from 17 s (bands at 54 k-points) to 92 s (bands at 409 k-points) on 16 vCPUs (Intel Xeon), summing to 7.2 min.", "BoltzTraP2, band interpolation and Boltzmann transport, 4 runs (14 atoms, 9 bands): from 3 s (54 irreducible k-points) to 8 s (818 irreducible k-points) on 4 vCPUs (AMD EPYC), summing to 23 s.", "Together these used 2.0 vCPU-hours."]}}